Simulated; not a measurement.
{"formula": "Co5Ni4", "space_group": "I4/mmm", "property": "relaxed structure and formation energy", "method": {"name": "r²SCAN", "program": "dft", "known_error": "On magnetic metals in our tests, it missed measured formation enthalpies by 0.08 eV per atom and volumes by 2% on average. Its competing phases and elements may have used one too. Put on one zero, their energies agreed within 0.13 meV per atom in nine of ten, but about one magnetic run in fifty ended in another state."}, "notes": ["A learned potential took the relaxation's first steps, and DFT finished it. No distortion of lower symmetry was looked for, except any that an order of spins or orbitals brings, so the crystal may be unstable against one.", "The hull is built from a list of measured and predicted phases of these elements, in the same method. Most of those were relaxed by a learned potential and then loosely by DFT, which in a few left the potential's cell as it was.", "In our tests the cohesive energies of 22 transition metals missed by 0.4 eV per atom on average, and a compound carries its elements' errors in proportion.", "The states at the Fermi level are averaged over about 0.1 eV.", "A label such as Co1 counts that element's sites, in the structure's order.", "The formation energy is relative to ferromagnetic fcc Co (lower in r²SCAN than its usual form) and ferromagnetic fcc Ni.", "Our list of phases has no other structure of this formula, so none was compared.", "r²SCAN puts the magnetic metals Cr, Fe and Co too low in energy beside many of their compounds, so one that has been made can seem unstable, most of all where that element is among its competing phases. In our tests, the formation energies of CoSb, Co₂P, Zr₂Co, HfCo₂, FeGe, FeSi and Cr₃Si lay about 0.1 to 0.2 eV per atom above measured ones, but those of Pt's alloys with Cr or Fe (CrPt₃, FePt, FePt₃ and Fe₃Pt) lay about as far below.", "r²SCAN can give a metal moments that are too large, or that the real one lacks, and can choose the wrong order."], "structure": {"cell": {"a": 7.368, "c": 3.514}, "sites": [["Co", "2a", 0, 0, 0], ["Co", "8h", 0.3341, 0.3341, 0], ["Ni", "8i", 0.3337, 0, 0]], "relaxed_in": "r²SCAN", "before_relaxation": {"source": "a calculated one from the Alexandria database", "space_group": "I4/mmm", "cell": {"a": 7.479, "c": 3.513}, "sites": [["Co", "2a", 0, 0, 0], ["Co", "8h", 0.334, 0.334, 0], ["Ni", "8i", 0.3316, 0, 0]]}}, "values": {"formation_energy_eV_per_atom": 0.0, "energy_above_hull_meV_per_atom": 24, "cohesive_energy_eV_per_atom": 4.69, "band_gap_eV": 0.0, "states_at_fermi_level_per_eV_per_atom": 0.87, "unenhanced_sommerfeld_coefficient_mJ_per_K2_per_mol_of_atoms": 2.05, "density_g_per_cm3": 9.22, "volume_Å3_per_atom": 10.6, "magnetic_order": "ferromagnetic", "kind_of_order_is_decided_in_this_method": true, "net_moment_μB_per_formula_unit": 11.8, "dimensions_of_bonding": 3, "is_polar": false, "nearest_neighbours_Å": {"Co–Co": 2.44, "Ni–Ni": 2.45, "Co–Ni": 2.46}, "neighbours": {"Co1": "4 Ni at 2.46 Å and 8 Co at 2.46 Å [cuboctahedron]", "Co2": "6 Co (2 at 2.44, 2 at 2.46 and 2 at 2.48 Å) and 6 Ni (2 at 2.46 and 4 at 2.47 Å) [cuboctahedron]", "Ni": "5 Ni (1 at 2.45 and 4 at 2.47 Å) and 7 Co (3 at 2.46 and 4 at 2.47 Å) [cuboctahedron]"}, "lowest_mixture_of_other_formulas": [{"formula": "CoNi", "space_group": "Pmma", "share_of_atoms": 0.778, "formation_energy_eV_per_atom": -0.024, "structure_is_from": "our own calculations"}, {"formula": "Co3Ni", "space_group": "P6_3/mmc", "share_of_atoms": 0.222, "formation_energy_eV_per_atom": -0.021, "structure_is_from": "the Materials Project"}], "energy_above_that_mixture_meV_per_atom": 24}, "notes_on_the_results": {"notes": ["The relaxed crystal is itself among the listed phases, one from Alexandria."]}, "run_times": {"relaxation_and_ground_state": ["The learned potential PET-OMat, first guess at the structure, which DFT may not use (9 atoms): 8 s on 4 vCPUs (AMD EPYC).", "r²SCAN single point, 7 runs (9 atoms): from 6 s (81 k-points, spin-polarised) to 34 s (1,029 k-points, spin-polarised) on 4 vCPUs (AMD EPYC), summing to 2.2 min.", "r²SCAN single point, 7 runs (spin-polarised): from 10 s (18 atoms, 324 k-points, light settings) to 42 s (36 atoms, 250 k-points) on 16 vCPUs (AMD EPYC), summing to 2.5 min.", "r²SCAN relaxation, 4 runs (spin-polarised): from 12 s (9 atoms, 375 k-points, 6 steps) to 97 s (36 atoms, 96 k-points, 9 steps) on 16 vCPUs (AMD EPYC), summing to 3.1 min.", "r²SCAN single point, with its SCF unconverged (9 atoms, 648 k-points, spin-polarised, light settings): 3.5 min on 4 vCPUs (AMD EPYC).", "r²SCAN single point, 3 runs (spin-polarised, light settings): from 31 s (18 atoms, 324 k-points) to 74 s (9 atoms, 648 k-points) on 16 vCPUs (AMD EPYC), summing to 2.5 min.", "r²SCAN single point (9 atoms, 648 k-points, spin-polarised, light settings): 78 s on 4 vCPUs (AMD EPYC).", "r²SCAN relaxation, 2 runs (9 atoms, 375 k-points, spin-polarised, 2 steps): 27 to 28 s each on 16 vCPUs (AMD EPYC).", "r²SCAN single point with band energies (9 atoms, 1,029 k-points, bands at 229 k-points, spin-polarised): 23 s on 16 vCPUs (AMD EPYC).", "Together these used 3.0 vCPU-hours."]}}